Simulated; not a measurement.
{"formula": "FeNi9Si2", "space_group": "P4/mmm", "property": "orbital make-up of the electronic states", "method": {"name": "r²SCAN, with Löwdin's projections of the states", "program": "our DFT code", "known_error": "In our tests on 61 crystals, our DFT code and VASP agreed within 0.05 eV on a centre and 1 point on a share nine times in ten, but another choice of orbitals often changes a share by 10 to 60% of itself, and typically moves a centre by 0.1 eV, or by 0.3 for an early metal's d and 0.7 for a metal's p."}, "notes": ["Our DFT code projects the states on free atoms' orbitals, made orthogonal by Löwdin's method, and our own script averages over energy, so counts and shares are approximate.", "A shell's centre is the mean energy of the middle 80% of its filled states, over all its element's atoms, and its marks are the means around their 10% and 90% points. Its count includes its share of the bonds, so a formally empty shell has one too.", "Energies are from the Fermi level, and states are counted down to −12 eV, or −17 for Si 3p. A shell may have gaps between its marks, so its centre is a mean and needn't be a level. Weight in a distant band can pull a mark far out, and the centre too.", "Densities of states are of both spins, and are converged to about 5%, except beside narrow peaks and in dips. Those at the Fermi level are averaged over about 0.1 eV, so beside a steep edge they take in its tail.", "The rest of the states lies in shells that aren't named, such as most elements' outer s, or in no orbital, as between the atoms. Most metals' empty p shells aren't projected on, so their neighbours' counts and shares take in part of that weight.", "The remaining notes are on the crystal's structure and ground state.", "r²SCAN puts the magnetic metals Cr, Fe and Co too low in energy beside many of their compounds, so one that has been made can seem unstable, most of all where that element is among its competing phases.", "r²SCAN can give a metal moments that are too large, or that the real one lacks, and can choose the wrong order."], "caution": "The crystal's structure or ground state is in some doubt; see the notes after the results.", "structure": {"cell": {"a": 3.49, "c": 10.41}, "sites": [["Fe", "1a", 0, 0, 0], ["Ni", "1c", 0.5, 0.5, 0], ["Ni", "2e", 0, 0.5, 0.5], ["Ni", "2h", 0.5, 0.5, 0.3356], ["Ni", "4i", 0, 0.5, 0.1694], ["Si", "2g", 0, 0, 0.3346]], "relaxed_in": "r²SCAN", "starting_structure": "a calculated one from the Alexandria database"}, "values": {"filled_shells": {"Fe 3d": {"electrons_per_atom": 6.5, "centre_eV": -3.83, "lower_mark_eV": -5.5, "upper_mark_eV": -1.4}, "Ni 3d": {"electrons_per_atom": 8.8, "centre_eV": -2.32, "lower_mark_eV": -4.4, "upper_mark_eV": -0.9}, "Si 3p": {"electrons_per_atom": 3.1, "centre_eV": -5.13, "lower_mark_eV": -7.6, "upper_mark_eV": -2.1}}, "states_at_the_fermi_level_per_eV_per_atom": 0.46, "mean_states_per_eV_per_atom_in_ranges_from_the_fermi_level": {"−1.5 to 0 eV": 1.51, "−0.3 to 0 eV": 0.57, "0 to 0.3 eV": 0.45, "0 to 1.5 eV": 0.6}, "shares_at_the_fermi_level_percent": {"Ni 3d": 87, "Si 3p": 4, "Fe 3d": 2, "the rest": 7}, "states_at_the_fermi_level_per_eV_per_atom_of_its_element": {"Fe 3d": 0.088, "Ni 3d": 0.54, "Si 3p": 0.12}}, "ground_state": {"method": "r²SCAN", "program": "our DFT code", "energy_above_hull_meV_per_atom": 15, "magnetic_order": "ferromagnetic", "kind_of_order_is_decided_in_this_method": false}, "notes_on_the_results": {"notes": ["Within 1.5 eV of the Fermi level the density of states, per eV and atom and averaged over about 0.1 eV, is highest (2.78) at −1.45 eV. It stays above half of that from −2.03 to −0.73 eV, which reaches beyond those 1.5 eV. Within 1.5 eV of the Fermi level it is lowest (0.38) at +1.35 eV.", "The remaining notes are on the crystal's structure and ground state.", "The magnetic order is undecided, since the lowest states are too close to rank with confidence."]}, "run_times": {"this_property": ["Our DFT code, r²SCAN single point with density of states (12 atoms, 400 k-points, 2,527-point k-mesh for the density of states, spin-polarised): 60 s on 16 vCPUs (AMD EPYC)."]}}